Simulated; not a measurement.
{"formula": "Sc2Co2Si", "space_group": "Immm", "property": "relaxed structure and formation energy", "method": {"name": "r²SCAN", "program": "dft", "known_error": "On magnetic metals in our tests, it missed measured formation enthalpies by 0.08 eV per atom and volumes by 2% on average. Its competing phases and elements may have used any of our builds. Put on one zero, their energies agreed within 0.13 meV per atom in nine of ten, but about one magnetic run in fifty ended in another state."}, "notes": ["A learned potential took the relaxation's first steps, and DFT finished it. No distortion of lower symmetry was looked for, except any that an order of spins or orbitals brings, so the crystal may be unstable against one.", "The hull is built from a list of measured and predicted phases of these elements, in the same method. Most of those were relaxed by a learned potential and then loosely by DFT, which in a few left the potential's cell as it was.", "In our tests the cohesive energies of 22 transition metals missed by 0.4 eV per atom on average, and a compound carries its elements' errors in proportion.", "The states at the Fermi level are averaged over about 0.1 eV.", "The formation energy is relative to hcp Sc (ferromagnetic in r²SCAN, unlike the real metal; the moments lower that metal by about 40 meV per Sc atom), ferromagnetic fcc Co (lower in r²SCAN than its usual form) and diamond Si.", "r²SCAN puts the magnetic metals Cr, Fe and Co too low in energy beside many of their compounds, so one that has been made can seem unstable, most of all where that element is among its competing phases. In our tests, the formation energies of CoSb, Co₂P, Zr₂Co, HfCo₂, FeGe, FeSi and Cr₃Si lay about 0.1 to 0.2 eV per atom above measured ones, but those of Pt's alloys with Cr or Fe (CrPt₃, FePt, FePt₃ and Fe₃Pt) lay about as far below.", "r²SCAN can give a metal moments that are too large, or that the real one lacks, and can choose the wrong order."], "values": {"formation_energy_eV_per_atom": -0.505, "energy_above_hull_meV_per_atom": 84, "cohesive_energy_eV_per_atom": 4.94, "band_gap_eV": 0.0, "states_at_fermi_level_per_eV_per_atom": 0.5, "unenhanced_sommerfeld_coefficient_mJ_per_K2_per_mol_of_atoms": 1.19, "density_g_per_cm3": 5.13, "volume_Å3_per_atom": 15.28, "magnetic_order": "ferromagnetic", "kind_of_order_is_decided_in_this_method": true, "net_moment_μB_per_formula_unit": 0.97, "dimensions_of_bonding": 3, "is_polar": false, "nearest_neighbours_Å": {"Co–Co": 2.25, "Co–Si": 2.37, "Sc–Co": 2.72}, "neighbours": {"Sc": "6 Co (2 at 2.72 and 4 at 2.76 Å), 4 Si (2 at 2.97 and 2 at 3.04 Å) and 5 Sc (1 at 3.22 and 4 at 3.24 Å)", "Co": "2 Co at 2.25 and 2.73 Å, 2 Si at 2.37 Å and 6 Sc (2 at 2.72 and 4 at 2.76 Å)", "Si": "4 Co at 2.37 Å and 8 Sc (4 at 2.97 and 4 at 3.04 Å) [icosahedron]"}, "shortest_distances_of_other_pairs_Å": {"Si–Si": 3.87}, "lowest_mixture_of_other_formulas": [{"formula": "ScCoSi", "space_group": "Pnma", "share_of_atoms": 0.6, "formation_energy_eV_per_atom": -0.785, "structure_is_from": "the Materials Project"}, {"formula": "ScCo", "space_group": "Pm-3m", "share_of_atoms": 0.4, "formation_energy_eV_per_atom": -0.295, "structure_is_from": "the Materials Project"}], "energy_above_that_mixture_meV_per_atom": 84}, "structure": {"cell": {"a": 3.874, "b": 4.984, "c": 7.913}, "sites": [["Sc", "4i", 0, 0, 0.2967], ["Co", "4g", 0, 0.2741, 0], ["Si", "2b", 0, 0.5, 0.5]], "relaxed_in": "r²SCAN", "before_relaxation": {"source": "a calculated one from the Alexandria database", "space_group": "Immm", "cell": {"a": 3.789, "b": 5.127, "c": 7.839}, "sites": [["Sc", "4i", 0, 0, 0.2982], ["Co", "4g", 0, 0.2654, 0], ["Si", "2b", 0, 0.5, 0.5]]}}, "notes_on_the_results": {"notes": ["Another structure of this formula, one from Alexandria in space group C2/c, lies 4 meV per atom below the crystal, which counts as a tie, and has nearly the same volume."]}, "run_times": {"relaxation_and_ground_state": ["The learned potential PET-OMat, first guess at the structure, which DFT may not use (5 atoms): 6 s on 4 vCPUs (Intel Xeon).", "r²SCAN single point, 8 runs: from 6 s (5 atoms, 600 k-points, light settings) to 33 s (5 atoms, 1,440 k-points, spin-polarised) on 4 vCPUs (AMD EPYC), summing to 1.9 min.", "r²SCAN single point, 7 runs (spin-polarised): from 8 s (10 atoms, 300 k-points, light settings) to 23 s (20 atoms, 256 k-points, light settings) on 16 vCPUs (AMD EPYC), summing to 89 s.", "r²SCAN relaxation, 3 runs: from 9 s (5 atoms, 1,200 k-points, 4 steps) to 21 s (10 atoms, 300 k-points, spin-polarised, 6 steps) on 16 vCPUs (AMD EPYC), summing to 46 s.", "r²SCAN relaxation (5 atoms, 576 k-points, 6 steps): 13 s on 4 vCPUs (AMD EPYC).", "r²SCAN single point, 2 runs (spin-polarised, light settings): 93 s (5 atoms, 600 k-points) and 1.7 min (10 atoms, 300 k-points) on 4 vCPUs (AMD EPYC).", "r²SCAN single point (10 atoms, 300 k-points, spin-polarised, light settings): 23 s on 16 vCPUs (AMD EPYC).", "r²SCAN single point with band energies (5 atoms, 1,440 k-points, bands at 588 k-points, spin-polarised): 19 s on 16 vCPUs (AMD EPYC).", "Together these used 69 vCPU-minutes."]}}